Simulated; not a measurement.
{"what": "Modifying a surface, as before an etch: added Br, on bare Ru(0001)", "coverage": "1 Br atom in the cell, which is 1.3 per nm², or 1/12 for each (1×1) cell of the unreconstructed face", "series": "The coverage changes, through 1, 3, 4, 6, 9 and 12 in the cell.", "method": "Plane-wave PAW DFT in our DFT code, with a smooth cutoff centred on 570 eV, a shifted 4×4 mesh, a dipole correction, and Gaussian smearing of 0.2 eV, extrapolated to zero. Slabs and gases were relaxed in r²SCAN+rVV10. RPBE and rev-vdW-DF2 are single points on the r²SCAN+rVV10 structures and lattice, and of those only rev-vdW-DF2 has dispersion. The cell keeps the untreated lattice, so a modified layer can be strained. Energies have no zero-point, thermal or spin–orbit terms, and none is a barrier. Each slab's energy had a search for lower electronic states, spin-polarised ones included. Each gas is the lowest of a few shapes, in each functional's own lowest spin, which needn't be the measured ground state.", "starting_surface": "Ru₆₀, over 75.6 Å². The slab was cut from the bulk crystal, with 5 atomic layers. The lowest 2 are held at the bulk's places.", "search": "Basin hopping with short anneals, on the learned potentials PET-MAD-XS and PET-MAD-S (1.6), which have no spin, tried 8,438 structures, with the added atoms on the surface, in its bonds and beneath it. The lowest structures with other added elements were also tried here, first on a learned potential. The surface's own atoms could move, but none was added or lost. A structure didn't count if a molecule had come off, if two like added atoms had bonded, if one lay among the held atoms, or if it stood over 6 Å above the starting top. DFT calculated 2 of them and relaxed 2, with PET-MAD-S choosing the optimiser's steps. DFT ranked them without spin, apart from the few that had a search for lower states. The lowest in this cell needn't be the real surface's form, nor one that it can reach.", "known_errors": "This kind's check against measurements passed for structures, and missed for energies and levels. In r²SCAN+rVV10, 25 bond lengths of adatoms on metals, Si and Ge were off by a mean 1.3% (0.03 Å), and the commonest site was right in all 30 layers, though for I on Ni(100) the lowest structure was a rebuilt one, and not the measured overlayer. It overbound H, O, Cl and I on metals by a mean 12% of the bond to the free atom (0.41 eV in 14 cases, against a mark of 8%), and by 28% in the four with a halogen. On those 14, rev-vdW-DF2 erred by 12% and RPBE by 5%. They take the lowest calculated coverage, which can be below the measured one. In r²SCAN+rVV10, eight changes of a work function, ionisation energy or electron affinity were off by a mean 38% (0.51 eV, against a mark of 25%), and 11 of 12 measured signs were right. The largest error was 87% (2.6 eV), for O on diamond, where the search found a rebuilt layer that the real surface needn't have. Against nine measured enthalpies of reactions among main-group gases, the bare electronic energies were off by a mean 2% (0.16 eV) in r²SCAN+rVV10, 8% in RPBE, 5% in rev-vdW-DF2 and 2% in HSE06. Against four of tungsten's fluorides, which also lack spin–orbit coupling, r²SCAN+rVV10 overbound by a mean 7% (0.9 eV). Removal energies haven't been checked against measurements, and aren't etch rates. They can jump by several eV between coverages, with how well the hole heals. Of about 1,600 whose remaining atoms another calculation also reached, a fifth were over 10% lower with the rest in its lowest known form. RPBE's removal energies can be far below the others'. In one test each on Si, TiN and HfO₂, relaxing the slabs in RPBE at its own volume raised them by 1, 5 and 19% (up to 0.65 eV), which closed under a fifth of that difference. A second search, twice as hard and from another seed, ended over 0.05 eV a cell above or below the first in 3 of 78 plain overlayers, and in 33 of 76 rebuilt layers. Those 33 differed by a median 3% of the mean reaction energy (0.04 eV), and four by over 10%. On the same structures and one k-point, VASP differed from our DFT code by a mean 0.7% in both 173 reaction energies (0.01 eV) and 100 removal energies (0.03 eV). We relaxed two coverages of N on this face again in r²SCAN+rVV10, on a slab with two more free layers. That raised their mean energies from N₂ by 7 and 18% (0.10 and 0.03 eV), and moved their changes of the work function by under 10%.", "lowest_structure_in_r²SCAN+rVV10": "The added atoms lie on the surface, and break none of its back bonds.", "reaction_energies_eV (negative is downhill)": [{"reaction": "1/2 Br₂(g) → Br(surface)", "mean_from_the_starting_surface": {"r²SCAN+rVV10": -2.75, "RPBE": -1.94, "rev-vdW-DF2": -2.47}, "methods_on_its_sign": "they agree"}, {"reaction": "Br(g) → Br(surface)", "mean_from_the_starting_surface": {"r²SCAN+rVV10": -3.92, "RPBE": -3.05, "rev-vdW-DF2": -3.72}, "methods_on_its_sign": "they agree"}, {"reaction": "HBr(g) → Br(surface) + 1/2 H₂(g)", "mean_from_the_starting_surface": {"r²SCAN+rVV10": -2.23, "RPBE": -1.46, "rev-vdW-DF2": -2.03}, "methods_on_its_sign": "they agree"}], "taking_off_an_atom": {"about": "The energy to take one atom of the surface into the gas, alone or with ligands from within 5 Å. PET-MAD-S ranked up to 12 unlike atoms that have enough within that reach, mostly with only their own and the nearest others, and DFT relaxed what the easiest of those left behind. That had no further search, so each value is an upper bound on its reaction's energy in this cell. A lone atom was taken from a modified site. Bonds and moves are net changes, since a like atom can drop into the hole. Only these products were tried.", "from_this_surface": [{"leaves_as": "Ru(g)", "its_unpaired_electrons_in_r²SCAN+rVV10": 4, "energy_eV": {"r²SCAN+rVV10": 8.36, "RPBE": 7.37, "rev-vdW-DF2": 8.74}, "methods_on_the_sign": "they agree", "bonds_cut": {"Ru–Ru": 9, "Ru–Br": 1}, "atoms_tried": 1, "largest_move_of_the_rest_Å": 0.25}], "from_the_starting_surface": [{"leaves_as": "Ru(g)", "its_unpaired_electrons_in_r²SCAN+rVV10": 4, "energy_eV": {"r²SCAN+rVV10": 8.33, "RPBE": 7.4, "rev-vdW-DF2": 8.71}, "methods_on_the_sign": "they agree", "bonds_cut": {"Ru–Ru": 9}, "atoms_tried": 1, "largest_move_of_the_rest_Å": 0.05}]}, "the_modified_layer": {"about": "All in r²SCAN+rVV10, as means over each group. For the surface's own atoms, two numbers are the values before and after the modification. Bonds are judged by distance. A back bond joins two of the starting surface's atoms, other than H and terminal groups, and counts as broken once it's 25% longer or another atom has gone into it. ICOHP (more negative for a stronger covalent bond, and not a bond energy) and the bond order ICOBI come from our DFT code's own, still provisional projection, and compare only between bonds of the same elements. Bader's charges are left out where their basins are in doubt. Löwdin's depend on the projection, and show only trends.", "added_atoms": [{"atoms": "1 Br, bonded to 3 Ru, in an fcc hollow", "height_over_those_Å": 2.07, "Bader_charge_e": -0.37, "Löwdin_charge_e": -0.16, "Br–Ru": {"length_Å": 2.598, "ICOHP_eV": -1.77, "ICOBI": 0.29}}], "lowest_and_highest_added_atom_over_the_starting_top_Å": [2.08, 2.08], "mean_distance_to_the_nearest_like_added_atom_Å": {"Br": 9.34}, "the_surface's_atoms": [{"atoms": "3 Ru, bonded to 1 Br of the added atoms", "rise_Å": 0.01, "Bader_charge_e": [-0.06, 0.04], "change_of_Löwdin_charge_e": 0.05, "back_bonds_an_atom": {"before": 9.0, "kept": 9.0}, "kept_back_bonds": {"to": "Ru", "length_Å": [2.656, 2.673], "ICOHP_eV": [-1.57, -1.49], "ICOBI": [0.358, 0.333]}}], "broken_back_bonds_in_the_cell": 0}, "levels_eV": {"work_function_before_and_after": {"r²SCAN+rVV10": [5.08, 4.91], "RPBE": [4.8, 4.64], "rev-vdW-DF2": [5.23, 5.03]}, "its_change": {"r²SCAN+rVV10": -0.17, "RPBE": -0.16, "rev-vdW-DF2": -0.2}}, "other_structures": {"others_that_r²SCAN+rVV10_relaxed_to_within_0.01_to_0.2_eV_a_cell": 1, "some_with_other_sites_or_bonds (which needn't be the next lowest)": [{"r²SCAN+rVV10_energy_above_this_one_eV_a_cell": 0.03, "added_atoms": "1 Br bonded to 3 Ru, in an hcp hollow. Broken bonds of the surface's own: 0."}]}, "structure": {"about": "Relaxed in r²SCAN+rVV10, in Cartesian Å, and without its 36 deepest atoms.", "cell": [[9.343, 0.0, 0.0], [-4.671, 8.091, 0.0], [0.0, 0.0, 28.0]], "added": ["Br 7.01 4.04 12.53"], "others": ["Ru -1.55 5.41 10.46", "Ru 5.44 4.05 10.46", "Ru -1.55 2.69 10.46", "Ru 3.10 2.69 10.44", "Ru 3.11 8.07 10.44", "Ru 3.11 0.02 10.44", "Ru 3.10 5.41 10.44", "Ru 0.80 6.75 10.44", "Ru 0.80 1.34 10.44", "Ru 0.81 4.05 10.44", "Ru -3.91 6.77 10.44", "Ru 5.43 1.32 10.44", "Ru -3.12 5.40 8.40", "Ru -0.77 4.05 8.40", "Ru 6.23 2.69 8.40", "Ru 3.88 4.05 8.40", "Ru 8.57 1.34 8.40", "Ru -0.77 6.75 8.40", "Ru 1.56 0.00 8.40", "Ru 1.56 2.70 8.40", "Ru 1.56 5.39 8.40", "Ru 3.89 6.74 8.40", "Ru 3.89 1.35 8.40", "Ru 1.56 8.09 8.40"]}, "run_times": ["r²SCAN+rVV10 relaxation of the starting surface in our DFT code, with other functionals' single points (60 atoms): 1,466 s on 16 vCPUs (AMD EPYC).", "r²SCAN+rVV10 relaxations of a gas in our DFT code, with other functionals' single points, 5 runs (1 to 2 atoms): 29 to 625 s each on 8 vCPUs (AMD EPYC).", "relaxations with the treatment undone, on the learned potential PET-MAD-S (1.6): 29 s on 32 vCPUs (AMD EPYC 9755).", "r²SCAN+rVV10 relaxations of the surfaces that products leave behind, in our DFT code, with other functionals' single points, 2 runs (59 to 60 atoms): 719 to 1,421 s each on 32 vCPUs (AMD EPYC).", "basin hopping on the learned potentials PET-MAD-XS and PET-MAD-S (1.6), 2 runs (61 atoms): 590 to 616 s each on 16 vCPUs (AMD EPYC, Intel Xeon).", "r²SCAN+rVV10 relaxations of a coverage's candidates in our DFT code, with other functionals' single points (61 atoms): 1,464 s on 32 vCPUs (AMD EPYC).", "relaxations with a learned potential, and not DFT (61 atoms): 1 s on one shared H100."]}